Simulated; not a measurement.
{"formula": "CaPtBi2", "space_group": "P4/nmm", "property": "Bader charges", "method": {"name": "r²SCAN+rVV10, with Bader's analysis of the density", "program": "our DFT code", "known_error": "In our tests on over 100 crystals, our DFT code's and VASP's mean charges of an element differed by 0.01 e in the median, and by about 0.3 e at most, in perchlorates, where our DFT code's match a calculation with all the electrons."}, "notes": ["Sites are numbered by element in the order of the structure's list, and are given only where an element's atoms differ by 0.05 e or more.", "A Bader charge is not an oxidation state: in a salt it's usually smaller, and in an alloy it also counts how the atoms share the space.", "Our own script averages the atoms' charges, and gives any maximum of the density on a bond between two like atoms of a non-metal or metalloid to those atoms.", "Electrons between the atoms, as in an electride, count as an atom's unless the density has a maximum there.", "The values leave out spin–orbit coupling."], "structure": {"origin_choice": 2, "cell": {"a": 4.662, "c": 9.45}, "sites": [["Ca", "2c", 0.25, 0.25, 0.2301], ["Pt", "2a", 0.75, 0.25, 0], ["Bi", "2b", 0.75, 0.25, 0.5], ["Bi", "2c", 0.25, 0.25, 0.8362]], "relaxed_in": "r²SCAN+rVV10", "starting_structure": "a calculated one from the Alexandria database"}, "values": {"mean_charges_e": {"Ca": 1.39, "Pt": -1.0, "Bi": -0.19}, "charges_of_unlike_sites_e": {"Bi1": -0.56, "Bi2": 0.18}, "mean_basin_volumes_Å3": {"Ca": 14.1, "Pt": 24.5, "Bi": 32.1}}, "ground_state": {"method": "r²SCAN+rVV10", "program": "our DFT code", "energy_above_hull_meV_per_atom": 64, "magnetic_order": "none"}, "run_times": {"this_property": ["Our DFT code, r²SCAN+rVV10 single point with Bader charges (8 atoms, 432 k-points): 23 s on 4 vCPUs (AMD EPYC)."]}}